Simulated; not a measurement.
{"formula": "CuGaSe2", "space_group": "I-42d", "property": "relaxed structure and ground state", "method": {"name": "vdW-DF-cx", "program": "VASP 6.6.1", "in_general": "The crystal is relaxed with density functional theory in VASP, a plane-wave PAW code, using vdW-DF-cx, a nonlocal van der Waals functional, with spin. DFT starts from a learned potential's guess (PET-MAD or PET-OMat) where that lies near the starting structure, and from the starting structure too where the guess goes far. A few collinear magnetic orders are tried wherever a moment survives, and the relaxation keeps the starting symmetry unless such an order lowers it. All this is at 0 K, for perfectly ordered crystals, without zero-point energy, spin–orbit coupling or a Hubbard U. VASP gives the energies, forces and stresses, and our own optimiser moves the atoms and the cell, with the stress corrected for the finite cutoff."}, "structure": {"cell": {"a": 5.604, "c": 11.123}, "sites": [["Cu", "4a", 0, 0, 0], ["Ga", "4b", 0, 0, 0.5], ["Se", "8d", 0.2427, 0.25, 0.125]], "relaxed_in": "vdW-DF-cx", "starting_structure": "a measured one from the Crystallography Open Database", "before_relaxation": {"space_group": "I-42d", "cell": {"a": 5.619, "c": 11.026}, "sites": [["Cu", "4a", 0, 0, 0], ["Ga", "4b", 0, 0, 0.5], ["Se", "8d", 0.2506, 0.25, 0.125]]}}, "values": {"volume_Å3_per_atom": 21.84, "density_g_per_cm3": 5.54, "formation_energy_eV_per_atom": -0.433, "band_gap_eV": 0.09, "least_direct_gap_eV": 0.09, "magnetic_order": "none"}, "measured": ["Measured at 293 K: a = 5.619 Å and c = 11.026 Å (Souilah et al., Journal of Solid State Chemistry, 2010; COD 1563485). The relaxed volume is 0.3% larger. In the measured cell, the relaxed fractional coordinates put every atom within 0.05 Å of its measured place."], "notes_on_the_results": {"notes": ["Relaxed CuGaSe₂: space group I-42d, 8 atoms in the primitive cell, 21.84 Å³ per atom, 5.54 g/cm³", "Neighbours: Cu has 4 Se at 2.40 Å [CuSe₄ tetrahedron]. Ga has 4 Se at 2.44 Å [GaSe₄ tetrahedron]. Se has 2 Cu at 2.40 Å and 2 Ga at 2.44 Å. The shortest Cu–Cu distance is 3.95 Å, Cu–Ga 3.95 Å and Ga–Ga 3.95 Å.", "Formation energy: −0.433 eV per atom, from fcc Cu (space group Fm-3m), α-Ga (space group Cmce) and trigonal Se (space group P3_121).", "Magnetism: no moments. No lower state came from starting with parallel spins.", "Band gap (vdW-DF-cx): 0.09 eV, direct, at Γ."]}, "run_times": {"this_calculation": ["VASP, vdW-DF-cx single point, 4 runs (8 atoms): from 23 s (147 k-points, light settings) to 59 s (147 k-points, spin-polarised, light settings) on 16 vCPUs, summing to 2.8 min.", "The learned potential PET-OMat, finite-difference Hessian to precondition DFT's relaxation (8 atoms): 7 s on 4 vCPUs (AMD EPYC).", "VASP, vdW-DF-cx relaxation (8 atoms, 147 k-points, 3 steps): 1.9 min on 16 vCPUs (AMD EPYC).", "VASP, vdW-DF-cx single point with band energies (8 atoms, 245 k-points, bands at 79 k-points): 98 s on 16 vCPUs (AMD EPYC).", "Together these used 1.7 vCPU-hours."]}}